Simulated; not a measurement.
{"formula": "C10H10Br4Cl2N2O2U", "space_group": "P-1", "property": "refractive index and optical absorption", "method": {"name": "r²SCAN+rVV10 by independent particles, moved to HSE06's gap, without excitons, local fields, phonons or spin–orbit coupling", "program": "dft", "known_error": "In our tests on three crystals of molecules or rare-gas atoms the refractive index was 6 to 9% too high, partly because their relaxed cells are denser than the measured ones."}, "notes": ["The onsets rest on HSE06's gap, which is too narrow in such crystals, and leave out excitons, which lower a real edge and so take back much of that error, or reverse it. In our two tests, that gap lay 0.3 and 0.4 eV above the measured edge of absorption.", "Coordinates of k are in the reciprocal axes of the conventional cell.", "The remaining notes are on the crystal's structure and ground state.", "In a crystal of molecules, the gap in r²SCAN+rVV10 was typically 35 to 45% narrower than by G₀W₀ in our tests.", "With spin–orbit coupling a gap in r²SCAN+rVV10 is usually too narrow, so it needn't be nearer the real one than the gap without."], "caution": "Some of these results are doubtful; see the notes after them.", "values": {"refractive_index_at_long_wavelengths": 1.79, "electronic_permittivity": 3.19, "refractive_index_at_589_nm": 1.83, "refractive_index_at_589_nm_by_polarisation": {"at 27° from a": 1.68, "at 44° from b": 1.85, "at 47° from b": 1.96}, "birefringence_at_long_wavelengths": 0.254, "birefringence_at_589_nm": 0.281, "abbe_number": 23, "onset_of_direct_absorption_at_1_per_μm_eV": 3.91, "onset_above_band_gap_eV": 0.18, "onset_of_direct_absorption_at_10_per_μm_eV": 4.0, "direct_absorption_at_589_nm_per_μm": 0, "efficiency_of_an_ideal_solar_cell_0.5_μm_thick_by_direct_absorption_percent": 0.1}, "structure": {"cell": {"a": 6.937, "b": 8.105, "c": 9.148, "alpha": 89.42, "beta": 73.84, "gamma": 71.41}, "sites": [["N", "2i", 0.4613, 0.7453, 0.2147], ["H", "2i", 0.1167, 0.7486, 0.5524], ["H", "2i", 0.2558, 0.9496, 0.3717], ["H", "2i", 0.3314, 0.4635, 0.9389], ["H", "2i", 0.454, 0.6823, 0.7737], ["H", "2i", 0.4862, 0.1699, 0.8564], ["U", "1a", 0, 0, 0], ["C", "2i", 0.2357, 0.698, 0.4439], ["C", "2i", 0.3104, 0.8095, 0.347], ["C", "2i", 0.3216, 0.5197, 0.3997], ["C", "2i", 0.4537, 0.4261, 0.8304], ["C", "2i", 0.4778, 0.4561, 0.261], ["O", "2i", 0.1929, 0.7986, 0.0125], ["Br", "2i", 0.214, 0.1847, 0.1241], ["Br", "2i", 0.2452, 0.0174, 0.7029], ["Cl", "2i", 0.2424, 0.3744, 0.5186]], "relaxed_in": "r²SCAN+rVV10", "starting_structure": "a measured one from the Crystallography Open Database"}, "ground_state": {"method": "r²SCAN+rVV10", "program": "dft", "energy_above_hull_meV_per_atom": 193, "magnetic_order": "none"}, "notes_on_the_results": {"notes": ["Every transition is moved up by 1.41 eV, which makes the least direct gap 3.77 eV, as in HSE06. The band gap in HSE06 is 3.73 eV, and without phonons nothing is absorbed between the two.", "The transition across r²SCAN+rVV10's least direct gap, at a point near k = (0.03, −0.28, 0.26), is forbidden or nearly so: its Kane energy 2|p|²/m is under 0.01 eV. The first transition at that point whose mean Kane energy is 1 eV or more lies 2.26 eV higher.", "Some polarisation reaches 1 per μm at 3.83 eV, and at 4.23 eV all of them do, a spread of 0.40 eV. The first polarisation lies at 7° from a and the last at 48° from b, 57° apart. In between, the strongest absorption falls back to 0.83 per μm, at 3.88 eV.", "Up to 11 eV, the mean ε₂, smoothed by 0.1 eV, has 5 peaks, of which the lowest in energy and the most prominent are 2.0 at 4.1 eV, 4.1 at 6.0 eV, 2.9 at 7.5 eV and 3.6 at 9.1 eV.", "Local fields, which are strong in a molecule or a molecular ion, would lower the index most along its bonds, and can halve the birefringence, though they hardly changed a carbonate's. With an empty 5f shell, the real absorption can begin far under HSE06's gap. UO₃'s begins about 1 eV under it (Wei et al., Chem. Sci. 16, 6744, 2025), and uranyl salts absorb from 2.5 eV (Skrodzki et al., Sci. Rep. 8, 11629, 2018), though our HSE06 gives UO₂F₂ a gap of 5.0 eV. If p, d or f levels of uranium form a band edge, spin–orbit coupling mixes them, which can brighten a weak or forbidden transition, though not one that parity forbids, and can shrink the spread between polarisations. r²SCAN+rVV10 misplaces the f levels of uranium, so the transitions from or to them are unreliable.", "Spin–orbit coupling, which is left out, narrows the least direct gap by 0.38 eV, and may move the onsets by as much.", "A uranyl group also absorbs light from about 2.5 eV (Skrodzki et al., 2018, Sci. Rep. 8, 11629), by an excitation within the group, which a band gap leaves out."]}, "run_times": {"this_property": ["HSE06 single point with band energies (31 atoms, 24 k-points, bands at 6 k-points): 6.2 min on 32 vCPUs (Intel Xeon).", "r²SCAN+rVV10 single point with independent-particle optics (31 atoms, 40 k-points, 174 bands, k·p interpolation between the k-points): 50 s on 16 vCPUs (Intel Xeon).", "r²SCAN+rVV10 single point with independent-particle optics (31 atoms, 40 k-points, 1 k-point for the optics, 57 empty bands): 40 s on 16 vCPUs (Intel Xeon).", "Together these used 3.7 vCPU-hours."]}}